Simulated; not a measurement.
{"formula": "SrYCuSe2S", "space_group": "Cmcm", "property": "orbital make-up of the electronic states", "method": {"name": "r²SCAN, with Löwdin's projections of the states", "program": "our DFT code", "known_error": "In our tests on 61 crystals, our DFT code and VASP agreed within 0.05 eV on a centre and 1 point on a share nine times in ten, but another choice of orbitals often changes a share by 10 to 60% of itself, and typically moves a centre by 0.1 eV, or by 0.3 for an early metal's d and 0.7 for a metal's p."}, "notes": ["Our DFT code projects the states on free atoms' orbitals, made orthogonal by Löwdin's method, and our own script averages over energy, so counts and shares are approximate.", "A shell's centre is the mean energy of the middle 80% of its filled states, over all its element's atoms, and its marks are the means around their 10% and 90% points. Its count includes its share of the bonds, so a formally empty shell has one too.", "Energies are from the valence-band top, and states are counted down to −12 eV, or −17 for Y 4d, Se 4p and S 3p. A shell may have gaps between its marks, so its centre is a mean and needn't be a level. Weight in a distant band can pull a mark far out, and the centre too.", "The shares of the highest filled and the lowest empty state are means over any states that are degenerate with them. Those within 0.3 eV can differ, since a flatter band nearby can outweigh that state.", "The rest of the states lies in shells that aren't named, such as most elements' outer s, or in no orbital, as between the atoms. Most metals' empty p shells aren't projected on, so their neighbours' counts and shares take in part of that weight.", "The empty d shell of Sr is projected on for the shares, and not for the counts.", "The d shells of Sr and Y are wide enough to take in part of the neighbours' states, so their weight in the filled states can be too high.", "These states are calculated without spin–orbit coupling, which would split Se 4p.", "The remaining notes are on the crystal's structure and ground state.", "r²SCAN puts Cu's and Ag's filled d levels too high, so such a compound's gap is typically 0.6 to 1.1 eV too narrow, and can close."], "structure": {"cell": {"a": 4.041, "b": 13.399, "c": 10.32}, "sites": [["Sr", "4c", 0, 0.2613, 0.25], ["Y", "4a", 0, 0, 0], ["Cu", "4c", 0, 0.5253, 0.25], ["Se", "8f", 0, 0.3586, 0.5661], ["S", "4c", 0, 0.9294, 0.25]], "relaxed_in": "r²SCAN", "starting_structure": "a calculated one from the Open Quantum Materials Database"}, "values": {"filled_shells": {"Y 4d": {"electrons_per_atom": 1.9, "centre_eV": null, "lower_mark_eV": null, "upper_mark_eV": -1.1}, "Cu 3d": {"electrons_per_atom": 9.7, "centre_eV": -1.86, "lower_mark_eV": -3.4, "upper_mark_eV": -0.7}, "Se 4p": {"electrons_per_atom": 5.0, "centre_eV": -2.53, "lower_mark_eV": -4.0, "upper_mark_eV": -0.8}, "S 3p": {"electrons_per_atom": 5.0, "centre_eV": -3.44, "lower_mark_eV": -4.8, "upper_mark_eV": -0.9}}, "shares_within_0.3_eV_of_the_valence_band_top_percent": {"Cu 3d": 37, "Se 4p": 37, "S 3p": 20, "Y 4d": 2, "Sr 4d": 1, "the rest": 2}, "shares_within_0.3_eV_of_the_conduction_band_bottom_percent": {"Y 4d": 56, "Sr 4d": 26, "Se 4p": 5, "Cu 3d": 5, "S 3p": 3, "the rest": 6}, "shares_of_the_highest_filled_state_percent": {"Se 4p": 37, "Cu 3d": 36, "S 3p": 25, "the rest": 1}, "shares_of_the_lowest_empty_state_percent": {"Y 4d": 54, "Sr 4d": 28, "Cu 3d": 6, "Se 4p": 3, "S 3p": 3, "the rest": 6}}, "ground_state": {"method": "r²SCAN", "program": "our DFT code", "energy_above_hull_meV_per_atom": 0, "magnetic_order": "none"}, "notes_on_the_results": {"notes": ["Part of Y 4d lies far down, among the s bands, which pull its lower mark down to −11.6 eV, and can pull its centre too, which comes out at −3.68 eV, so neither is given as a value."]}, "run_times": {"this_property": ["Our DFT code, r²SCAN single point with density of states, 2 runs (12 atoms, 147 k-points, 1,176-point k-mesh for the density of states): 36 s each on 16 vCPUs (AMD EPYC).", "Of these, the runs added for the analysis of the shells (methods run: r²SCAN) used 9.6 vCPU-minutes.", "Of these, the runs added for the analysis of the band edges (methods run: r²SCAN) used 9.6 vCPU-minutes.", "A calculation may also rest on runs that weren't added for it."]}}